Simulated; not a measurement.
{"formula": "Cs5SiP3", "space_group": "Pnma", "property": "refractive index and optical absorption", "method": {"name": "r²SCAN+rVV10 by independent particles, moved to HSE06's gap, without excitons, local fields, phonons or spin–orbit coupling", "program": "dft", "known_error": "In our tests on 54 crystals with direct gaps over 1.2 eV, it missed the refractive index measured below the gap by 3% on average, while Abbe numbers were about a quarter too high, and absorption near the edge was often only half the measured."}, "notes": ["The onsets share the error of HSE06's gap. In our tests on 150 semiconductors to which it gave 1 to 4 eV, HSE06 missed the measured gap by 0.3 eV on average, and was up to about 1 eV too narrow in ionic ones.", "Coordinates of k are in the reciprocal axes of the conventional cell."], "caution": "Some of these results are doubtful; see the notes after them.", "values": {"refractive_index_at_long_wavelengths": 2.43, "electronic_permittivity": 5.89, "refractive_index_at_589_nm": 2.8, "refractive_index_at_589_nm_by_polarisation": {"along a": 3.01, "along b": 2.38, "along c": 2.97}, "birefringence_at_long_wavelengths": 0.341, "birefringence_at_589_nm": 0.626, "abbe_number": null, "onset_of_direct_absorption_at_1_per_μm_eV": 1.81, "onset_above_band_gap_eV": 0.31, "onset_of_direct_absorption_at_10_per_μm_eV": 2.37, "direct_absorption_at_589_nm_per_μm": 3.7, "efficiency_of_an_ideal_solar_cell_0.5_μm_thick_by_direct_absorption_percent": 21.2}, "structure": {"cell": {"a": 14.034, "b": 5.961, "c": 15.394}, "sites": [["Cs", "4c", 0.0468, 0.25, 0.1543], ["Cs", "4c", 0.0625, 0.25, 0.4529], ["Cs", "4c", 0.1199, 0.25, 0.6884], ["Cs", "4c", 0.2762, 0.25, 0.2966], ["Cs", "4c", 0.3543, 0.25, 0.5513], ["Si", "4c", 0.2604, 0.25, 0.9367], ["P", "4c", 0.1062, 0.25, 0.9152], ["P", "4c", 0.3066, 0.25, 0.0723], ["P", "4c", 0.3634, 0.25, 0.8292]], "relaxed_in": "r²SCAN+rVV10", "starting_structure": "a measured one from the Crystallography Open Database"}, "ground_state": {"method": "r²SCAN+rVV10", "program": "dft", "energy_above_hull_meV_per_atom": 0, "magnetic_order": "none"}, "notes_on_the_results": {"notes": ["Every transition is moved up by 0.45 eV, which makes the least direct gap 1.76 eV, as in HSE06. The band gap in HSE06 is 1.50 eV, and without phonons nothing is absorbed between the two.", "The transition across r²SCAN+rVV10's least direct gap, at a point near k = (0, 0.44, 0.16), is weak: its Kane energy 2|p|²/m is 0.05 eV, as a mean over polarisations (0.10 along a, 0.00 along b and 0.04 along c). Several states lie at each end, and the Kane energy is summed over those at one end. The first transition at that point whose mean Kane energy is 1 eV or more lies 1.71 eV higher.", "Some polarisation reaches 1 per μm at 1.77 eV, and at 1.97 eV all of them do, a spread of 0.20 eV. By axis, it is first reached at 1.77 eV along a, 1.97 eV along b and 1.81 eV along c.", "Up to 9 eV, the mean ε₂, smoothed, has peaks of 5.3 at 2.9 eV, 6.0 at 3.8 eV and 5.8 at 5.5 eV.", "Light of 589 nm lies above the direct gap, so the index there is the real part of a complex one, which we haven't tested and which can change fast with the wavelength. The mean index rises by 0.1880 from 656 to 486 nm, for an Abbe number of 9.6, which doesn't count, since the crystal absorbs at or near those wavelengths.", "Sunlight (AM1.5G) offers 28.8 mA/cm² above the band gap of 1.50 eV, of which a film 500 nm thick on a mirror, with no reflection at its front, absorbs 19.3 by direct transitions. With only the radiative loss of a perfect absorber with that gap, a film's efficiency would be 21.2%.", "The remaining notes are on the crystal's structure and ground state.", "At its size, the gap in r²SCAN+rVV10 is typically 20 to 40% too narrow, by our tests, and can be under half the real one."]}, "run_times": {"this_property": ["HSE06 single point with band energies (36 atoms, 4 k-points, bands at 9 k-points): 94 s on 32 vCPUs (AMD EPYC).", "r²SCAN+rVV10 single point with independent-particle optics, 2 runs (36 atoms, 12 k-points): 52 s (1 k-point for the optics, 60 empty bands) and 17 min (217 empty bands) on 16 vCPUs (AMD EPYC).", "Together these used 5.6 vCPU-hours."]}}